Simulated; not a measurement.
{"formula": "HfO2", "space_group": "Pca2_1", "property": "point defect", "of": {"defect": "O vacancy", "site": ["O", "4a", 0.133, 0.43, 0.3602]}, "method": {"name": "DD-RSH-CAM supercell at one k-point, with the atoms relaxed from where r²SCAN left them after a search in PBEsol, and corrected for its size, with r²SCAN's changes of energy in a larger supercell of 192 atoms", "program": "VASP 6.6.1, with our DFT code for the band gap and the permittivities, and pydefect 0.10.1 for the correction", "known_error": "Seven anion vacancies' levels were 0.2 eV from measured ones on average; those tests had no larger supercell and no relaxation in the hybrid."}, "notes": ["An element's sites are numbered in the order in which the structure lists them.", "The remaining notes are on the crystal's structure and ground state.", "The gap in r²SCAN is typically 20 to 30% too narrow, by our tests."], "caution": "Some of these results are doubtful; see the notes after them.", "structure": {"cell": {"a": 5.247, "b": 5.031, "c": 5.06}, "sites": [["Hf", "4a", 0.0325, 0.233, 0], ["O", "4a", 0.133, 0.43, 0.3602], ["O", "4a", 0.2321, 0.9611, 0.7499]], "relaxed_in": "r²SCAN", "starting_structure": "a calculated one from the Materials Project"}, "values": {"host_band_gap_eV": 7.19, "stable_charges": null, "transition_levels": [{"charges": "+2/+1", "above_valence_band_eV": 4.36, "below_conduction_band_eV": 2.83}, {"charges": "+1/0", "above_valence_band_eV": 4.85, "below_conduction_band_eV": 2.33}, {"charges": "0/-2", "above_valence_band_eV": null, "below_conduction_band_eV": null}], "capture_of_a_carrier": {"charge_before": 1, "captures": "hole", "zero_phonon_line_eV": 4.36, "relaxation_energy_eV": 1.12, "mean_phonon_energy_meV": 51, "huang_rhys_factor": 21.9, "classical_barrier_to_nonradiative_capture_eV": 2.35, "emission_peak_if_radiative_eV": 3.24, "emission_width_at_300_K_eV": 0.65}}, "ground_state": {"method": "r²SCAN", "program": "our DFT code", "energy_above_hull_meV_per_atom": 20, "magnetic_order": "none"}, "notes_on_the_results": {"notes": ["Charges from +2 to −4 were calculated, in a supercell of 96 atoms whose images lie 10.5 Å apart. There, at one mean-value k-point, away from Γ, VASP relaxed 27 defect structures with PBEsol, and then, with r²SCAN, the best at each charge that the defect held. A relaxation stops, often at its first step in the second functional, once it is predicted to gain under 4 meV more in the first or 8 meV in the second, and that gain is counted. One that runs out of steps may have up to 50 meV left. The size correction (after Kumagai and Oba) uses a static permittivity of 19 to 24 by axis. Each of two sites of O had its own search through the charges. The numbers here are for the site O1, on which the defect costs least in r²SCAN, to within 0.1 eV, in mid-gap.", "VASP then relaxed the perfect cell and seven of the defect's structures in DD-RSH-CAM, on the same lattice. The perfect cell's atoms moved by up to 0.05 Å, which gained 0.15 eV, and the defect's structures were given the same moves beforehand. The valence-band top is the perfect cell's highest level, moved by r²SCAN's step from its k-point to the true top. The gap of 7.19 eV is DD-RSH-CAM's by our DFT code on r²SCAN's structure, plus the 0.07 eV by which relaxing widened it at the cell's k-point. These values leave out spin–orbit coupling, which narrows the ground state's gap by 0.05 eV. DD-RSH-CAM's share of exact exchange falls from 100% at short range to 21% at long range, which is the inverse of the crystal's electronic permittivity, and is half way between at 0.3 Å. Where a band edge is made of d levels whose shell isn't full, DD-RSH-CAM's gap can be far too wide: by 1 to 3 eV in the monoxides from MnO to NiO (Liu et al., 2020, J. Phys.: Condens. Matter 32, 015502). In our tests it is 0.7 eV too wide in TiO₂, whose shell is empty, and in LiCoO₂, whose cobalt has no moment, it is 6.5 eV where HSE06 gives 4.2.", "The study in r²SCAN has these doubts. At a charge of −2, but for the move of the conduction-band bottom to HSE06's, electrons are bound hardly more deeply than in the perfect crystal, if at all, and may lie on the host. So that charge isn't counted. A charge more negative than −2 would be unusual for this defect, and isn't counted. Whether a charge more negative than 0 is stable isn't known, since that turns on an energy that this method can't give. The hybrid started only from its structures, so a level beside a charge of −2 and −3 isn't settled here either.", "With r²SCAN, VASP also relaxed the states that are stable or nearly so in a larger supercell, of 192 atoms whose images lie 14.3 Å apart, and corrected them likewise. That changed their energies by −0.02 eV at +2, 0.00 eV at +1, +0.01 eV at 0, +0.02 eV at −1, +0.06 eV at −2, +0.13 eV at −3 and +0.15 eV at −4. DD-RSH-CAM wasn't run in that cell, and its energies at those charges are given the same changes.", "As the Fermi level rises through the gap, the defect's charge seems to go from +2 to +1, then 0, then −2, then −3, then −4. (+2/+1) lies 4.36 eV above the valence-band top and 2.83 eV below the conduction-band bottom. (+1/0) lies 4.85 eV above the valence-band top and 2.33 eV below the conduction-band bottom. (0/−2) isn't settled, and came out 6.01 eV above the valence-band top and 1.18 eV below the conduction-band bottom. It takes more than one electron at once, but there the charge −1 lies 0.06 eV higher, so near that a negative U isn't shown. (−2/−3) isn't settled, and came out 6.06 eV above the valence-band top and 1.13 eV below the conduction-band bottom. (−3/−4) isn't settled, and came out 6.11 eV above the valence-band top and 1.08 eV below the conduction-band bottom.", "Counting from the valence-band top, the study from r²SCAN's energies, in HSE06's gap of 6.1 eV, has (+2/+1) at 3.59 eV; (+1/0) at 4.10 eV; (0/−2) at 5.21 eV; (−2/−3) at 5.33 eV; (−3/−4) at 5.44 eV. That puts (+2/+1) 2.50 eV, (+1/0) 1.98 eV, (0/−2) 0.87 eV, (−2/−3) 0.75 eV and (−3/−4) 0.65 eV below HSE06's conduction-band bottom. Not all of that study's levels are settled.", "At a charge of +2, its 3 nearest Hf (at first 2.03 to 2.14 Å away) move about 0.25 Å outwards. At a charge of +1, with one unpaired electron and 67% of the atoms' spin on three Hf, its 3 nearest Hf (at first 2.03 to 2.14 Å away) move about 0.15 Å outwards. At a charge of 0, its 3 nearest Hf (at first 2.03 to 2.14 Å away) move by under 0.05 Å on average. At a charge of −2, its 3 nearest Hf (at first 2.03 to 2.14 Å away) move about 0.15 Å inwards. At a charge of −3, with one unpaired electron and 83% of the atoms' spin on three Hf, its 3 nearest Hf (at first 2.03 to 2.14 Å away) move by 0.1 to 0.6 Å inwards.", "The defect's own relaxation in DD-RSH-CAM gained 0.04 eV at +2, 0.01 eV at +1, 0.02 eV at 0, 0.03 eV at −1, 0.05 eV at −2, 0.05 eV at −3 and 0.08 eV at −4.", "At a charge of +1 the defect can capture a hole from the valence-band top, which frees 4.36 eV. The atoms then move, by 3.3 amu^½ Å in mass-weighted distance, and give 1.12 eV to phonons, so the emission peaks at 3.24 eV. Of that relaxation, 0.29 eV is the correction for the cell's size, mostly for the ions' polarisation beyond it. The motion and its forces are only those within the cell. By the forces that set off that motion, the phonons' mean energy is 51 meV, and so the Huang–Rhys factor is 22. That makes the band 0.56 eV wide at half its height in the cold, and 0.65 eV at 300 K. The two states' parabolas cross 2.4 eV up, which is the classical barrier to capture without light. Any error in DD-RSH-CAM's gap passes into these energies. Stiff modes rule the phonons' mean energy, so the Huang–Rhys factor is a lower bound. This hybrid's light wasn't checked against measurement.", "At a charge of −3 or −4 the defect has more electrons than its kind usually holds. The extra electrons may be trapped on the host's atoms beside it, and no run shows whether they would be lower if trapped far away.", "The levels on the other site are only for information, and are from r²SCAN's energies in the first supercell, counted from HSE06's valence-band top. On O2 it costs 0.01 eV less in mid-gap, and has (+2/+1) at 3.58 eV; (+1/0) at 3.82 eV; (0/−1) at 5.17 eV; (−1/−2) at 5.39 eV. Another site is within 0.1 eV of the cheapest somewhere in the gap, and its donor level may differ from the reported site's by over 0.25 eV, so the real crystal may have both sites' levels.", "The remaining notes are on the crystal's structure and ground state.", "The crystal lies 20 meV per atom above another structure of this formula, a measured one (COD 1528988) in space group P2_1/c."]}, "run_times": {"this_property": ["Our DFT code, r²SCAN DFPT permittivity and Born charges with their ground state (12 atoms, 96 k-points, further k-points of its own for the field's response): 10 s on 16 vCPUs (AMD EPYC).", "Our DFT code, RPA@r²SCAN dielectric matrix at one q-point with its ground state (12 atoms, 4 k-points, 1,199 empty bands, 150 eV screening cutoff): 20 s on 16 vCPUs (AMD EPYC).", "Our DFT code, DD-RSH-CAM single point (12 atoms, 36 k-points): 30 s on 16 vCPUs (AMD EPYC).", "Our DFT code, DD-RSH-CAM's screened stand-in single point with band energies (12 atoms, 36 k-points, bands at 10 k-points): 87 s on 16 vCPUs (AMD EPYC).", "Our DFT code, r²SCAN single point (12 atoms, 96 k-points): 13 s on 4 vCPUs (AMD EPYC).", "Our DFT code, HSE06 single point with band energies (12 atoms, 36 k-points, bands at 10 k-points): 60 s on 16 vCPUs (AMD EPYC).", "Our DFT code, r²SCAN single point with band energies (12 atoms, 128 k-points, bands at 4 k-points): 17 s on 4 vCPUs (AMD EPYC).", "Our DFT code, r²SCAN DFPT Γ-point phonons, permittivity and Born charges with their ground state (12 atoms, 96 k-points, further k-points of its own for the field's response): 32 s on 16 vCPUs (AMD EPYC).", "pydefect, finite-size charge corrections, 47 runs: 2 to 3 s each on 4 vCPUs, summing to 1.7 min.", "Its runs, timed or not, include those on the perfect crystal, and the semilocal search for the defect's structures."]}}